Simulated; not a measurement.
{"formula": "La6Ag5Ga", "space_group": "Immm", "property": "plasma frequency and Fermi velocity", "method": {"name": "r²SCAN", "program": "The DFT code and BoltzTraP2 26.3.1", "known_error": "In our tests on 28 metals, its plasma frequencies missed the measured ones by 13% in the median and were mostly too high, most of all in the magnets Fe and FeSn, at 1.7 and 2.6 times the measured."}, "notes": ["BoltzTraP2 interpolated the bands from 2002 irreducible k-points. The sums over the Fermi surface are at 300 K, without spin–orbit coupling. The plasma frequency is Drude's, unscreened. All electrons are taken to have one mean free path λ, which isn't calculated. Correlations that make electrons heavier are left out."], "values": {"plasma_frequency_eV": 2.96, "rms_fermi_velocity_1e5_m_per_s": 3.28, "resistivity_times_mean_free_path_1e-16_ohm_m2": 20.2, "lowest_plasma_frequency_eV": 2.78, "highest_plasma_frequency_eV": 3.13, "resistivity_times_mean_free_path_along_best_axis_1e-16_ohm_m2": 18.6, "resistivity_times_mean_free_path_along_worst_axis_1e-16_ohm_m2": 21.6}, "structure": {"cell": {"a": 5.378, "b": 7.649, "c": 16.14}, "sites": [["La", "4g", 0, 0.2548, 0], ["La", "8l", 0, 0.2471, 0.3355], ["Ag", "2b", 0, 0.5, 0.5], ["Ag", "4i", 0, 0, 0.1668], ["Ag", "4j", 0.5, 0, 0.3299], ["Ga", "2c", 0.5, 0.5, 0]], "relaxed_in": "r²SCAN", "starting_structure": "a calculated one from the Alexandria database"}, "ground_state": {"method": "r²SCAN", "program": "dft", "energy_above_hull_meV_per_atom": 16, "magnetic_order": "none"}, "notes_on_the_results": {"notes": ["The plasma frequency is 3.13 eV along a, 2.96 along b and 2.78 along c, with a root mean square of 2.96. On their own k-mesh, these sums have 0.87 states per eV and atom at the Fermi level.", "The resistivity times λ is 18.6 × 10⁻¹⁶ Ω m² along a, 20.7 along b and 21.6 along c, with a harmonic mean of 20.2."]}, "run_times": {"this_property": ["r²SCAN single point with band energies, 10 runs (12 atoms, 135 k-points): from 14 s (bands at 48 k-points) to 76 s (bands at 1,001 k-points) on 16 vCPUs (AMD EPYC), summing to 6.2 min.", "BoltzTraP2, band interpolation and Boltzmann transport, 5 runs (12 atoms): from 4 s (8 bands, 48 irreducible k-points) to 28 s (9 bands, 2,002 irreducible k-points) on 4 vCPUs (AMD EPYC), summing to 48 s.", "Together these used 1.7 vCPU-hours."]}}